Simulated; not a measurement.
{"formula": "Sc3PtC", "space_group": "Imma", "property": "optical response and colour of a metal", "method": {"name": "r²SCAN", "program": "dft", "known_error": "In our tests on 21 metals, its reflectance near 633 nm missed the measured one by 4 percentage points in the median, but by 19 to 28 in copper, TiN and AuAl₂, and in an earlier test by 38 in VN."}, "notes": ["The spectrum is that of independent particles, without local fields or spin–orbit coupling. The free electrons' damping isn't calculated, but taken as 0.1 eV. The transitions between bands are smeared by 0.1 eV, and their lifetimes, which would smooth peaks and dips, are left out.", "A reflectance is a flat surface's at normal incidence, and the colour is that of its mirror reflection in daylight. They and ε are means over polarisations. The film is free-standing and has that mean ε, and the sunlight is AM1.5G. The sphere is far smaller than the wavelength, and a value for a range is a mean over photon energy.", "The lowest plasmon is taken as the first energy at which ε₁ rises through zero with an ε₂ under 2, or under 5 if that zero is sharp. The strongest peak of energy loss can lie far higher. Over 8 eV ε₁ often grazes zero, so the plasmon can be many eV wide, and another zero could have counted. Its energy hasn't been tested against measurement."], "values": {"unscreened_plasma_energy_of_free_electrons_eV": 2.07, "least_unscreened_plasma_energy_over_polarisations_eV": 1.51, "polarisation_of_plasmon_and_onset": "along a", "lowest_plasmon_eV": 12.4, "interband_onset_eV": null, "reflectance_percent": {"450 nm": 41, "550 nm": 44, "633 nm": 39, "650 nm": 38}, "permittivity_at_633_nm": {"ε1": 8.5, "ε2": 12}, "interband_ε2": {"0.5 eV": 50, "0.75 eV": 39, "1 eV": 26, "1.25 eV": 14, "1.5 eV": 9.5, "2 eV": 12, "3 eV": 10, "5 eV": 8.7}, "colour_CIELAB": {"L*": 72, "a*": -5, "b*": 1, "C*": 5}, "sunlight_absorbed_by_an_opaque_piece_percent": 53, "daylight_through_a_10_nm_film_percent": 29, "width_of_hyperbolic_range_eV": 0.0, "absorption_of_a_small_sphere_in_water_um2_per_um3": {"400 to 700 nm": 15, "700 to 1350 nm": 8.9}, "mean_interband_ε2_from_800_to_2500_nm": 26}, "structure": {"cell": {"a": 6.318, "b": 8.79, "c": 6.269}, "sites": [["Sc", "4e", 0, 0.25, 0.0879], ["Sc", "8g", 0.25, 0.5471, 0.25], ["Pt", "4e", 0, 0.25, 0.5112], ["C", "4a", 0, 0, 0]], "relaxed_in": "r²SCAN", "starting_structure": "a guess, made by putting other elements into another crystal's structure, and relaxing or resizing it with learned potentials"}, "ground_state": {"method": "r²SCAN", "program": "dft", "energy_above_hull_meV_per_atom": 7, "magnetic_order": "none"}, "notes_on_the_results": {"notes": ["The free electrons' plasma energy is 2.07 eV (2.6 along a, 2.0 along b and 1.5 along c). The plasmon is given for light polarised along a, where the crystal conducts best. That polarisation's ε₁ first rises through zero at 1.40 eV, but with an ε₂ of 6.8 that is too damped to count as a plasmon. The lowest zero that is sharp, or has little loss, is the plasmon at 12.40 eV.", "Up to 8 eV, the mean ε₂ of the transitions between bands has local peaks of 16 at 2.4 eV, 14 at 3.6 eV and 9.5 at 5.2 eV. For light polarised along a, the ε₂ of the transitions between bands is already over 1 at 0.3 eV, the lowest energy that is looked at, so no onset is given. A clear window, in which it stays under 1 just above the plasmon, is looked for only where the plasmon lies under 5 eV.", "At 633 nm, depending on the polarisation, it reflects 38% along a, 39% along b and 41% along c, a contrast of 3 points.", "Between 0.5 and 5 eV, a small sphere of it in water absorbs with its most prominent peak at 1.36 eV, where its cross-section for each volume is 14 μm² per μm³ and ε is −1.3 + 7.3i for the polarisation that absorbs most. By 5 eV that cross-section has risen further, to 48. The sphere's plasmon needs ε₁ near −3.5 and a small ε₂.", "From 0.3 eV, the lowest energy that is looked at, to 1.05 eV, ε₁ is negative for one polarisation and positive for another, and that is the widest of several such stretches. But to count as hyperbolic it has to be larger in size than ε₂ in both, and no such range is 0.05 eV wide. Within that stretch it comes nearest at 0.53 eV, where ε is −21 + 63i along a, 15 + 46i along b and 14 + 49i along c."]}, "run_times": {"this_property": ["r²SCAN single point with independent-particle optics (10 atoms, 7×7×7 k-mesh, 92 empty bands, k·p interpolation between the k-points): 31 min on 4 vCPUs (AMD EPYC)."]}}